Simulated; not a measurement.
{"formula": "Pb5S2I6", "space_group": "C2/m", "property": "the band gap in LAK, TASK, mTASK or HLE17, semilocal stand-ins for a hybrid", "method": {"name": "a meta-GGA made for gaps, starting from the crystal as relaxed in r²SCAN+rVV10", "program": "VASP 6.6.1", "settings": {"functional": "mTASK"}, "run_in": "mTASK", "in_general": "Each meta-GGA is self-consistent on the ground state's structure and magnetic order, without spin–orbit coupling. Against measured gaps, our mean signed errors for s–p semiconductors and for insulators over 4.5 eV were: TASK +0.1 and −0.5 eV, mTASK +0.4 and +0.5, LAK −0.2 and −2.4, HLE17 −0.3 and −1.7, and r²SCAN −0.6 and −2.5. All were low for oxides with empty d shells, and TASK averaged −0.7 in oxides and fluorides. VASP gives the levels, and our own scripts find the band edges. Any check in GPAW calls Libxc through a wrapper of our own for LAK and HLE17, and makes some of its PAW files afresh.", "caveats": ["With Tl, Pb or Bi, mTASK's gaps lay 1.0 eV over the measured ones on average in our six tests, partly for want of spin–orbit coupling."]}, "notes": ["With Tl, Pb or Bi, mTASK's gaps lay 1.0 eV over the measured ones on average in our six tests, partly for want of spin–orbit coupling."], "values": {"band_gap_in_mTASK_in_eV": 3.15, "excess_of_the_least_direct_gap_over_the_band_gap_in_mTASK_in_eV": 0}, "structure": {"cell": {"a": 14.4, "b": 4.451, "c": 14.642, "beta": 98.04}, "sites": [["Pb", "2a", 0, 0, 0], ["Pb", "4i", 0.127, 0, 0.4637], ["Pb", "4i", 0.216, 0, 0.7606], ["S", "4i", 0.281, 0, 0.5951], ["I", "4i", 0.1193, 0, 0.2036], ["I", "4i", 0.3633, 0, 0.0645], ["I", "4i", 0.4268, 0, 0.3557]], "relaxed_in": "r²SCAN+rVV10", "starting_structure": "a measured one from the Crystallography Open Database"}, "notes_on_the_results": {"notes": ["Band gap in mTASK, by VASP, on the structure that r²SCAN+rVV10 gave: 3.15 eV, direct, at the zone-boundary point k = (1, 0, 0). Here k is in the reciprocal axes of the conventional cell.", "Band gap in r²SCAN+rVV10 itself, by our DFT code in the ground state: 2.09 eV, direct, at the zone-boundary point k = (1, 0, 0)."]}, "run_times": {"this_calculation": ["VASP, mTASK ground state and band-edge search (13 atoms, 24 k-points): 12 min on 16 vCPUs (AMD EPYC)."]}}